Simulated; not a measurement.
{"property": "charge levels of a point defect", "host": "polar orthorhombic HfO₂", "formula": "HfO2", "space_group": "Pca2_1", "defect": "La on a site of Hf", "symbol": "La_Hf", "method": "The defects' values and the gaps are calculated by DFT, and not measured. The main ones are the hybrid HSE06's, with PBE0's and r²SCAN's beside them where those were obtained. The program is the DFT code, a plane-wave PAW code, at 420 eV, with one mean-value k-point in each supercell. In every functional the cell is held at r²SCAN's lattice, and the host's sites and the distances between them are r²SCAN's. At each charge r²SCAN relaxed many starts in the small cell (sites, bonds made or broken, spins and random moves), and the best of those in the main cell. HSE06 then relaxed the best few at the charges that might be stable, with further starts where a carrier might settle on one atom. PBE0, whose gap is wider, relaxed HSE06's lowest states again. Charged cells have Kumagai and Oba's correction (Phys. Rev. B 89, 195205), by our own code, with the static permittivity. Band edges are the perfect crystal's in the same functional, a hybrid's from a coarse mesh plus r²SCAN's change to a fine one, and they aren't shifted to the measured gap. As a check of the size, r²SCAN's lowest structures were relaxed again in the large cell. There is no spin–orbit coupling, dispersion term or vibrational energy. Each run's spin is collinear and fixed. Open shells with no net spin were tried only on dangling bonds in a covalent crystal, or where some moments had turned over by themselves. Holes on separate anions were mostly tried only with parallel spins, so their net spin is undecided.", "known_error": "Against 60 measured levels of pairs, most of them in Si and none a deep one in an oxide, this method's HSE06 missed by 0.09 eV on average and by at most 0.42, so close levels or spins may be in the wrong order, and 14 of the 60 came out metastable or at or beyond a band's edge. Against 18 measured binding energies HSE06 missed by 0.21 eV on average and by at most 0.74, nearly always binding too strongly. Other functionals' values weren't checked against measurements. Levels in wide-gap oxides and nitrides are probably less sure, since they move with the share of exact exchange. The large cell moved about 95% of r²SCAN's levels and bindings by 0.09 eV or less, though it tends to move a layered host's further. Searching 61 defects again, with three times the random moves, found a lower state in HSE06 for 5 of them, by 0.2 to 0.5 eV, and at 7 of 183 stable charges.", "definitions": "Each charge has the lowest sites, shape and spin that were found for it, so a level may join states on unlike sites. Levels are thermodynamic. Stable charges, structures and unlabelled values are HSE06's. A level at or just beyond an edge is of a localised state, and may lie inside the real gap, above all where HSE06's is too narrow. Another functional's values are for the same charges, from its own valence band, and may lie outside its own gap. They're left out where no such state was obtained in it, or its lowest isn't counted. A state isn't counted if a carrier has over 30% of its weight spread on the far half of the atoms, so shallow, hydrogen-like levels are missing, and such a donor or acceptor shows as charged across the gap. Nor is one in which the host breaks down at an extreme charge, by joining its anions with more holes than the parts bring or by further atoms leaving their sites, though most that have a milder charge's shape do count, as do most pairs with v_O at +2. Such states weren't searched in full. A state's energy is its cell's less the perfect cell's, with its electrons exchanged at the valence band's top and no reservoir for its atoms. Its nearest atoms are in Å from its middle. An atom's moment is the spin in its share of the cell, which can be a neighbour's dangling bond's. A small v is a vacancy.", "notes_with_values_in_HSE06_unless_they_name_another_method": ["At charges of +5 and above the search is much less sure in this polar host. In HSE06, like defects in polar HfO₂ and Hf₀.₅Zr₀.₅O₂ differed there by up to 2 eV.", "Some of these results are doubtful; see the notes after them."], "band_gap_eV": {"HSE06": 6.08, "PBE0": 6.85, "r2SCAN": 4.94}, "stable_charges_in_HSE06": [2, 1, 0, -1], "charge_transition_levels": [{"transition": "(+2/+1)", "above_valence_band_eV": {"HSE06": 0.38, "PBE0": 0.76, "r2SCAN": -0.21, "r2SCAN_in_the_large_cell": -0.18}, "below_conduction_band_in_HSE06_eV": 5.7}, {"transition": "(+1/0)", "above_valence_band_eV": {"HSE06": 0.59, "PBE0": 0.97, "r2SCAN": 0.0, "r2SCAN_in_the_large_cell": 0.01}, "below_conduction_band_in_HSE06_eV": 5.5}, {"transition": "(0/-1)", "above_valence_band_eV": {"HSE06": 0.75, "PBE0": 1.13, "r2SCAN": 0.15, "r2SCAN_in_the_large_cell": 0.16}, "below_conduction_band_in_HSE06_eV": 5.34}], "states": [{"method": "HSE06", "charge": 2, "stable_for_fermi_levels_eV": [0.0, 0.38], "net_spin_μB": 3, "structure": "One La lies on a 7-fold site of Hf, with 8 O at 2.28 to 2.95 Å. Its largest moments, in μB, are 0.60 on O, 0.53 on O, 0.49 on O, 0.46 on O, 0.39 on O and 0.35 on O.", "energy_eV": {"HSE06": 9470.245}, "of_which_Kumagai_Oba_correction_eV": 0.232, "nearest_atoms": ["La 0.00 0.00 0.00", "O -1.41 -1.18 1.35", "O -0.82 2.02 -0.74", "O 1.24 -1.54 -1.32", "O -1.61 -1.19 -1.32", "O 1.32 -1.50 1.35", "O 0.89 1.10 1.98", "O 2.13 0.98 -0.80", "O -1.86 1.49 1.74", "O 3.10 1.56 1.82", "O -1.49 3.93 -1.21", "O 4.35 1.55 -0.68"], "next_state_found": {"method": "HSE06", "higher_by_eV": {"HSE06": 0.0}, "net_spin_μB": 1, "structure": "One La lies on a 7-fold site of Hf, with 8 O at 2.28 to 2.95 Å. Its largest moments, in μB, are 0.59 on O, -0.53 on O, 0.50 on O, 0.44 on O, -0.39 on O and 0.36 on O. With opposed moments it may be a broken-symmetry stand-in, in which case the true spin state and the gaps to other spins may differ."}}, {"method": "HSE06", "charge": 1, "stable_for_fermi_levels_eV": [0.38, 0.59], "net_spin_μB": 2, "structure": "One La lies on a 7-fold site of Hf, with 8 O at 2.28 to 3.03 Å. Its largest moments, in μB, are 0.57 on O, 0.53 on O, 0.38 on O and 0.38 on O.", "energy_eV": {"HSE06": 9470.629}, "of_which_Kumagai_Oba_correction_eV": 0.042, "nearest_atoms": ["La 0.00 0.00 0.00", "O -1.43 -1.19 1.33", "O -0.83 2.02 -0.75", "O 0.67 0.95 2.04", "O 1.24 -1.54 -1.34", "O 1.34 -1.50 1.32", "O -1.61 -1.19 -1.35", "O 2.16 0.96 -0.79", "O -1.49 3.93 -1.25", "O 4.38 1.54 -0.72"], "next_state_found": {"method": "HSE06", "higher_by_eV": {"HSE06": 0.11}, "net_spin_μB": 2, "structure": "One La lies on a 7-fold site of Hf, with 8 O at 2.29 to 2.90 Å. Its largest moments, in μB, are 0.52 on O, 0.51 on O, 0.43 on O and 0.40 on O."}}, {"method": "HSE06", "charge": 0, "stable_for_fermi_levels_eV": [0.59, 0.75], "net_spin_μB": 1, "structure": "One La lies on a 7-fold site of Hf, with 8 O at 2.29 to 2.97 Å. Its largest moments, in μB, are 0.53 on O and 0.39 on O.", "energy_eV": {"HSE06": 9471.215}, "of_which_Kumagai_Oba_correction_eV": 0, "nearest_atoms": ["La 0.00 0.00 0.00", "O -1.40 -1.22 1.34", "O -0.81 2.02 -0.79", "O 1.97 0.96 -0.84", "O 0.70 0.92 2.07", "O -1.58 -1.22 -1.36", "O 1.26 -1.58 -1.35", "O 1.37 -1.52 1.31", "O -1.47 3.93 -1.26"], "next_state_found": {"method": "HSE06", "higher_by_eV": {"HSE06": 0.15}, "net_spin_μB": 1, "structure": "One La lies on a 7-fold site of Hf, with 8 O at 2.21 to 2.92 Å. Its largest moments, in μB, are 0.49 on O and 0.45 on O."}}, {"method": "HSE06", "charge": -1, "stable_for_fermi_levels_eV": [0.75, 6.08], "net_spin_μB": 0, "structure": "One La lies on a 7-fold site of Hf, with 8 O at 2.22 to 2.99 Å.", "energy_eV": {"HSE06": 9471.964}, "of_which_Kumagai_Oba_correction_eV": 0.085, "nearest_atoms": ["La 0.00 0.00 0.00", "O -0.86 1.85 -0.87", "O -1.42 -1.20 1.34", "O 1.98 0.99 -0.85", "O 0.70 0.95 2.07", "O 1.26 -1.56 -1.37", "O -1.61 -1.20 -1.37", "O 1.39 -1.51 1.33"]}], "search": {"charges_tried": [-8, -7, -6, -5, -4, -3, -2, -1, 0, 1, 2], "r2SCAN_relaxations_in_the_small_cell": 649, "r2SCAN_relaxations_in_the_main_cell": 75, "HSE06_relaxations": 49}, "host_crystal": {"lattice": "relaxed in r²SCAN", "primitive_cell_Å": ["0.0000 5.0304 0.0000", "0.0000 0.0000 5.0591", "5.2463 0.0000 0.0000"], "atoms_Å": ["Hf 0.1704 1.1720 0.0018", "Hf 5.0759 3.8585 2.5313", "Hf 2.4527 1.1720 2.5313", "Hf 2.7936 3.8585 0.0018", "O 0.6975 2.1630 1.8247", "O 4.5489 2.8675 4.3542", "O 1.9257 2.1630 4.3542", "O 3.3206 2.8675 1.8247", "O 1.2181 4.8348 3.7957", "O 4.0283 0.1956 1.2662", "O 1.4051 4.8348 1.2662", "O 3.8412 0.1956 3.7957"], "static_permittivity_in_r2SCAN_xx_yy_zz": [19.2, 23.7, 22.0], "supercells": {"small": {"atoms": 96, "nearest_image_Å": 10.5}, "main": {"atoms": 144, "nearest_image_Å": 12.4, "matrix": [[-2, 1, -1], [1, -2, -1], [-1, -2, 1]], "k_point": [0.188, 0.187, -0.25]}, "large": {"atoms": 312, "nearest_image_Å": 16}}}, "notes_on_the_results": {"notes_with_values_in_HSE06_unless_they_name_another_method": ["In HSE06 this host's cell holds several electrons about 0.5 eV under the conduction band even around isovalent Zr, so a level within 0.7 eV of that band may be partly the host's own.", "La_Hf(+2) has another spin within 0.1 eV, so its spin is undecided.", "As the cell gives it, La_Hf would also take the charge -3, -5 and -7 within 0.7 eV of the conduction band. That isn't counted, as those electrons may be the host's own, and so may those of any level as near to that band.", "La_Hf(-3) has a state in which atoms of the host have left their sites to take the further electrons, which isn't counted. It would lie under the more positive charges for a Fermi level above 5.87 eV.", "La_Hf(+1) has a state in which atoms of the host have joined or left their sites to take the further holes, which isn't counted. It would lie under the less positive charges for a Fermi level below 0.90 eV. The state that is given lies 0.47 eV above it.", "La_Hf(+2) has a state in which atoms of the host have joined or left their sites to take the further holes, which isn't counted. It would lie under the less positive charges for a Fermi level below 0.72 eV. The state that is given lies 0.47 eV above it.", "In HSE06 the host traps a hole by itself, 0.30 eV from the band's edge, so a further one that a defect holds no more than 0.05 eV deeper isn't counted."]}, "run_times": ["search of many r²SCAN relaxations, four at a time, in the small cell, 11 runs (96 atoms): 1,758 to 5,588 s each on 16 vCPUs (AMD EPYC).", "r²SCAN relaxation, in the main cell, 76 runs: 77 to 691 s each on 8 vCPUs (AMD EPYC).", "HSE06 band edges, in the primitive cell (12 atoms): 27 s on 32 vCPUs (AMD EPYC).", "r²SCAN band edges, in the primitive cell, 2 runs (12 atoms): 8 to 29 s each on 32 vCPUs (AMD EPYC).", "HSE06 relaxation, in the main cell, 50 runs: 7 to 46 s each on one H100.", "r²SCAN relaxation, in the large cell, 12 runs: 5 to 24 s each on one H100.", "PBE0 relaxation, in the main cell, 12 runs: 6 to 26 s each on one H100.", "PBE0 band edges, in the primitive cell (12 atoms): 25 s on 32 vCPUs (AMD EPYC)."]}